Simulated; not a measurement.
{"formula": "RbK2CrCl6", "space_group": "P2_1/c", "property": "magnetic ground state among collinear orders", "method": {"name": "r²SCAN+U+rVV10 (U = 1 eV on Cr)", "program": "dft", "known_error": "On oxides and halides with a U in our tests, it told rightly whether a magnet has a net moment or is an antiferromagnet in 158 of 184, missed measured ordered moments by 0.3 μB on average, and gave an order to 10 of 11 that really have none. Its competing phases and elements may have used any of our builds. Put on one zero, their energies agreed within 0.13 meV per atom in nine of ten, but about one magnetic run in fifty ended in another state."}, "notes": ["The moments are spins alone, and a site's is that within a sphere whose radius is about 0.4 of its atom's shortest bond.", "In our tests on five chlorides and bromides, the gap in r²SCAN with a U was up to 1.5 eV too narrow."], "caution": "Some of these results are doubtful; see the notes after them.", "structure": {"cell": {"a": 7.103, "b": 7.744, "c": 12.64, "beta": 125.96}, "sites": [["Rb", "2a", 0, 0, 0], ["K", "4e", 0.2793, 0.0802, 0.7471], ["Cr", "2d", 0.5, 0, 0.5], ["Cl", "4e", 0.1614, 0.0554, 0.2884], ["Cl", "4e", 0.2756, 0.6578, 0.0492], ["Cl", "4e", 0.4331, 0.2409, 0.0751]], "relaxed_in": "r²SCAN+U+rVV10 (U = 1 eV on Cr)", "starting_structure": "a calculated one from the Alexandria database"}, "values": {"magnetic_order": "ferromagnetic", "kind_of_order_is_decided_in_this_method": false, "net_moment_μB_per_formula_unit": 3.0, "magnetisation_T": 0.12, "site_moments_μB": {"Cr": 2.75}, "list_of_orders": [{"order": "parallel spins", "energy_meV_per_magnetic_atom": 0}, {"order": "spins opposed in all of the Cr–Cr pairs at 7.10 Å and all at 7.26 Å", "energy_meV_per_magnetic_atom": 0.1}, {"order": "spins opposed in all of the Cr–Cr pairs at 7.10 Å and none at 7.26 Å", "energy_meV_per_magnetic_atom": 0.1}, {"order": "spins opposed in all of the Cr–Cr pairs at 7.10 Å and half at 7.26 Å", "energy_meV_per_magnetic_atom": 0.1}]}, "ground_state": {"method": "r²SCAN+U+rVV10", "program": "dft", "energy_above_hull_meV_per_atom": 36}, "notes_on_the_results": {"notes": ["By their coarse meshes of k-points, the list's energies can be several meV off.", "The magnetic order is undecided, since the lowest states are too close to rank with confidence. One of them has opposed spins and no net moment, and the values are for another. The spins lie 7.1 Å or more apart and hardly couple, so they would be paramagnetic at all but the lowest temperatures.", "This is the lowest state found from seven collinear starts. The list's distances and energies, per Cr, are from rougher runs with fewer k-points, on the structure relaxed from parallel spins. In the rougher runs, an opposed order at +0.1 meV per Cr has a gap in r²SCAN+U+rVV10 that is 0.08 eV wider than parallel spins'. The list leaves out further states, from +0.1 up."]}}